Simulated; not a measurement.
{"formula": "Cr3B7O13Cl", "space_group": "F-43c", "property": "Bader charges", "method": {"name": "r²SCAN+U (U = 1 eV on Cr), with Bader's analysis of the density", "program": "our DFT code", "known_error": "In our tests on over 100 crystals, our DFT code's and VASP's mean charges of an element differed by 0.01 e in the median, and by about 0.3 e at most, in perchlorates, where our DFT code's match a calculation with all the electrons."}, "notes": ["Sites are numbered by element in the order of the structure's list, and are given only where an element's atoms differ by 0.05 e or more.", "A Bader charge is not an oxidation state: in a salt it's usually smaller, and in an alloy it also counts how the atoms share the space.", "Our own script averages the atoms' charges, and gives any maximum of the density on a bond between two like atoms of a non-metal or metalloid to those atoms.", "The remaining notes are on the crystal's structure and ground state.", "In our tests on oxides, the gap in r²SCAN with a U missed measured ones by 0.5 eV on average, and was about as often too wide as too narrow.", "r²SCAN+U can choose the wrong magnetic order, or give one to a crystal that really has none."], "caution": "The crystal's structure or ground state is in some doubt; see the notes after the results.", "values": {"mean_charges_e": {"Cr": 1.52, "B": 2.43, "O": -1.6, "Cl": -0.83}, "charges_of_unlike_sites_e": {"O1": -1.55, "O2": -1.6}, "mean_basin_volumes_Å3": {"Cr": 11.6, "B": 1.1, "O": 11.6, "Cl": 28.8}}, "structure": {"cell": {"a": 12.114}, "sites": [["Cr", "24c", 0, 0.25, 0.25], ["B", "24d", 0.25, 0, 0], ["B", "32e", 0.08, 0.08, 0.08], ["O", "8a", 0, 0, 0], ["O", "96h", 0.0189, 0.0966, 0.1797], ["Cl", "8b", 0.25, 0.25, 0.25]], "relaxed_in": "r²SCAN+U (U = 1 eV on Cr)", "starting_structure": "a measured one from the Crystallography Open Database"}, "ground_state": {"method": "r²SCAN+U", "program": "our DFT code", "energy_above_hull_meV_per_atom": 0, "magnetic_order": "antiferromagnetic"}, "notes_on_the_results": {"notes": ["The remaining notes are on the crystal's structure and ground state.", "The lowest calculated mixture of competing phases rests on the fitted energy of Cr, with which that metal's compounds are usually off by 0.1 eV for each of its atoms, and seldom by over 0.3. Alloys and other metal-rich compounds of Cr are left out in r²SCAN+U, and one of them might lower the mixture."]}, "run_times": {"this_property": ["Our DFT code, r²SCAN+U single point with Bader charges (48 atoms, 5×5×5 k-mesh, spin-polarised): 1.7 min on 16 vCPUs (AMD EPYC)."]}}